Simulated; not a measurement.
{"subject": "A step of wet etching: the Ga–O bond of [Ga(OH)₃–OSi(OH)₃]⁻, attacked in water by F⁻, with 3 further water molecules", "context": "The cluster is a free molecule that stands for one site of a silicate of Ga, with no lattice to hold it. A metal starts with at most four neighbours here, fewer than it has in many solids, and so may react far more easily than its film. Its levels include its uptake of water, which is taken to be fast, so they aren't like for like with a nonmetal's. It can take up only the case's own few waters, which it shares with any second metal, so it may still have too few. The etchant is met in ammonium fluoride and buffered HF. Clusters and etchants are crossed systematically, so this needn't be a workable etch, and one step's rate isn't a film's etch rate.", "cluster_smiles": "O[Si](O)(O)[O:2][Ga-:1]([OH])([OH])[OH]", "etchant_smiles": "[F-:3]", "numbered_atoms": "1 is the centre, 2 leaves it, and 3 or an atom like it attacks. Protons on N, O, S and halogens are free to move, so the names are of the starting forms.", "total_charge": -2, "method": {"search": "A learned potential (OrbMol-v2), with a correction for the solvent that we fitted to DFT, searched at random for the complexes, intermediates and saddles, with protons passing directly or by way of the other molecules. It kept only paths on which the named etchant breaks the named bond, though a water may bind the centre too, and which leave the cluster's other bonds whole. So an attack by another of the molecules, on another bond or on a capping group may be faster. It also left out structures with a further bridge to a metal, which can be much lower. Most of that search ran on a quicker network that we taught to copy the potential, which then refined the lowest. A second search tried more of the waters on each metal, and other ways of sharing them and their protons, at the minima and saddles of the likelier paths, and a third did so again at those that then seemed to decide the barrier. DFT converged those that seemed clearly lower, and ωB97M-V chose among them. B3LYP-D4 binds each of a metal's ligands about 10 kJ/mol more weakly than ωB97M-V. That, and its liking for H₃O⁺, were then allowed for in choosing those forms, the paths and the side wells. All structures are closed shells, so no path by way of radicals, or of the solid's own electrons and holes, was searched.", "structures_and_vibrations": "B3LYP-D4 in PySCF, in a C-PCM continuum of water with SMD's radii (but at least 2 Å for metals), then converged the lowest candidates, followed each saddle downhill to both its ends by relaxations in short steps, and gave the vibrations, by differences of its forces. Its basis is def2-SVP on H to F, and def2-TZVP on heavier atoms without the main groups' f functions, with diffuse functions on N, chalcogens and halogens. Every structure, vibration and energy here is from DFT or beyond. ", "energies": "Final energies are single points by PySCF, in the def2-TZVPD basis with density fitting, in SMD's continuum of water at 25 °C, with SMD18's radii for Br and I and at least 2 Å for each metal. Elements past Kr have def2's scalar-relativistic core potentials, and there is no other relativity, no spin–orbit coupling and no counterpoise correction. The second continuum is C-PCM, with 1.2 times the van der Waals radii (1.32 Å for H, and at least 2.4 Å for metals) and no surface tensions. The values in a vacuum are on the same structures. There most ions with two or more negative charges don't bind their last electrons, which only the basis holds in. CCSD(T) is a composite estimate of its basis limit in a vacuum, with ωB97M-V's solvation energy added: Hartree–Fock in quadruple zeta, MP2's correlation extrapolated from triple and quadruple zeta (both by PySCF), and Psi4's DLPNO-CCSD(T) less its local MP2 in triple zeta, with its normal cut-offs, but for a tight one on pairs and looser ones on triples. The bases are jun-cc-pV(n+d)Z for H, B to F and Al to Cl, cc-pwCVnZ for the d block, and aug-cc-pwCVnZ less its highest diffuse shell for the heavier p block, with core potentials from Cu on. The d block's outer cores and the heavier p block's d shells are correlated, and other cores are frozen. On 14 small reactions of ours, the local approximation was 0.014 eV (0.6% of their mean size) from canonical CCSD(T) on average, and at most 0.04 eV (3%), and bound every complex a little too weakly.", "charges_and_bond_orders": "Charges, Wiberg's bond orders (both in intrinsic atomic orbitals) and frontier levels are ωB97M-V's in SMD. Atoms are numbered by their lines in that point's own structure, and angles are in degrees.", "free_energies": "A free energy adds to each method's energy the zero-point and thermal terms of a rigid rotor and harmonic oscillator, with Grimme's free-rotor entropy for soft modes, at 1 mol/L. Each state is the lowest arrangement that was found for it, with no symmetry number or entropy of conformers, so values are for one bond. Changes of conformer and of hydrogen bonds, the moves of protons away from an intermediate's centre or within the reactants' and products' complexes, and a metal's uptake of water are all taken to be fast.", "barriers_and_rates": "The barrier is the largest rise in free energy along the path, from the separate reactants, their complex, or any intermediate that is reached before that rise's top. B3LYP-D4, with estimated thermal terms, judges which minima off the path are so reached. But where such a minimum seemed deep enough to raise the barrier, and its way in lay within about 30 kJ/mol of that top, ωB97M-V at 25 °C settles it for all methods. Every method's barrier is along the path that is lowest by ωB97M-V, which needn't be its own lowest. Rates are Eyring's, with no tunnelling or recrossing. The continuum is that of pure water at 25 °C at every temperature, which is a rough stand-in for a hot or concentrated bath, and its own entropy is counted in the energy. Bringing molecules together costs a gas's entropy here, so a barrier from the separate reactants probably grows too fast with temperature, by roughly 15 kJ/mol in 100 K, and these rates give no reliable activation energy."}, "known_errors": "These calculations missed their check against measurements, in every method. On 31 measured rates of molecules in water, ωB97M-V's barriers are 13 kJ/mol (17%) off on average, which is over a hundredfold in rate. It orders 49 of 53 clearly different pairs of molecules' rates rightly, but its differences are about as far off as the measured ones are large. Against 19 etch rates of Si, Ge and their compounds, each taken as one site's barrier, it's 27 kJ/mol (30%) off, and orders only 16 of 21 clear pairs rightly, so it doesn't predict selectivities. Its 22 activation energies are 30 kJ/mol (51%) too low on average. No molecule tested an oxidation, fluoride's attack on Si, or any bond of Si or Ge but Si–O, and nothing tested HfO₂, ZrO₂, a low-k film or any III–V compound but AlN. For metals, ωB97M-V's barriers are 15 kJ/mol (29%) too low on average for eight exchanges on dissolved Al and Ga. Against nine etch rates of metals' oxides they are 44 (54%) too low, and order only 8 of 14 clear pairs rightly. In our own tests, three new searches in place of the one, with an earlier and less thorough way of following them up, moved 102 barriers by 4 kJ/mol (6%) on average, 13 of them by over 10, and by at most 26. Converging and vibrating the structures again in a triple-zeta basis on every atom moved 21 smaller cases' barriers by 1.2 kJ/mol (1.4%) on average, and by at most 4. The forces leave out the grid's response. Adding it, on a finer grid, moved 34 structures' free energies by 0.3 kJ/mol on average (0.4% of a typical barrier), and by at most 3.", "separate_reactants": {"about": "The zero of every level is the cluster alone at 1 mol/L, and the etchant together with its waters at 1 mol/L, each in the continuum. Its metal has taken up no more water there, so the other levels include any that it then binds.", "cluster": {"centre": "Ga6", "centre's_charge": 1.35, "centre's_neighbours": [{"atoms": "Ga6–O5", "group": "O(Si), which leaves", "length_ang": 1.871, "bond_order": 0.57, "charge": -1.04, "hydrogen_bonds_accepted": 0}, {"atoms": "Ga6–O7", "group": "OH", "length_ang": 1.88, "bond_order": 0.59, "charge": -0.92, "hydrogen_bonds_accepted": 1, "angle_from_the_leaving_atom": 103}, {"atoms": "Ga6–O8", "group": "OH", "length_ang": 1.855, "bond_order": 0.67, "charge": -0.95, "hydrogen_bonds_accepted": 0, "angle_from_the_leaving_atom": 113}, {"atoms": "Ga6–O9", "group": "OH", "length_ang": 1.853, "bond_order": 0.67, "charge": -0.95, "hydrogen_bonds_accepted": 0, "angle_from_the_leaving_atom": 104}], "highest_filled_eV": -10.573, "lowest_empty_eV": 0.499}, "etchant_with_its_waters": {"molecules": "F⁻ + 3 H₂O", "highest_filled_eV": -11.043, "imaginary_modes_counted_as_real_per_cm": ["44i"]}}, "mechanism": "binding first: the metal takes a new group, beside its waters or in place of one, and the bond breaks afterwards", "lowest_path_found": [{"point": "the reactants' complex", "molecules": "GaSiH₆O₇⁻ + F⁻ + 3 H₂O", "free_energy_at_25_C_kJ_per_mol": {"ωB97M-V": 20.5, "PBE0-D3(BJ)": 15.1, "r²SCAN-D4": 8.1, "LC-ωPBE-D3(BJ)": 25.3, "ωB97M-V in C-PCM": 11.9}, "energy_without_thermal_terms_by_ωB97M-V_kJ_per_mol": -64.4, "centre": "Ga6", "centre's_charge": 1.32, "centre's_neighbours": [{"atoms": "Ga6–O5", "group": "O(Si), which leaves", "length_ang": 1.859, "bond_order": 0.6, "charge": -1.04, "hydrogen_bonds_accepted": 0}, {"atoms": "Ga6–O7", "group": "OH", "length_ang": 1.866, "bond_order": 0.63, "charge": -0.89, "hydrogen_bonds_accepted": 1, "angle_from_the_leaving_atom": 112}, {"atoms": "Ga6–O8", "group": "OH", "length_ang": 1.867, "bond_order": 0.64, "charge": -0.91, "hydrogen_bonds_accepted": 1, "angle_from_the_leaving_atom": 104}, {"atoms": "Ga6–O9", "group": "OH", "length_ang": 1.858, "bond_order": 0.64, "charge": -0.93, "hydrogen_bonds_accepted": 1, "angle_from_the_leaving_atom": 110}]}, {"point": "saddle 1", "what": "Between the two ends of its descents, Ga6–F10 forms.", "unstable_mode_per_cm": "62i", "that_mode_mostly_changes": ["Ga6–F10"], "free_energy_at_25_C_kJ_per_mol": {"ωB97M-V": 33.9, "PBE0-D3(BJ)": 36.9, "r²SCAN-D4": 22.4, "LC-ωPBE-D3(BJ)": 45.2, "ωB97M-V in C-PCM": 29.5}, "energy_without_thermal_terms_by_ωB97M-V_kJ_per_mol": -49.7, "centre": "Ga6", "centre's_charge": 1.28, "centre's_neighbours": [{"atoms": "Ga6–O5", "group": "O(Si), which leaves", "length_ang": 1.883, "bond_order": 0.56, "charge": -1.04, "hydrogen_bonds_accepted": 0}, {"atoms": "Ga6–O7", "group": "OH", "length_ang": 1.869, "bond_order": 0.66, "charge": -0.96, "hydrogen_bonds_accepted": 0, "angle_from_the_leaving_atom": 117}, {"atoms": "Ga6–O8", "group": "OH", "length_ang": 1.931, "bond_order": 0.53, "charge": -0.92, "hydrogen_bonds_accepted": 1, "angle_from_the_leaving_atom": 98}, {"atoms": "Ga6–O9", "group": "OH", "length_ang": 1.879, "bond_order": 0.6, "charge": -0.91, "hydrogen_bonds_accepted": 1, "angle_from_the_leaving_atom": 114}, {"atoms": "Ga6–F10", "group": "F", "length_ang": 2.301, "bond_order": 0.23, "charge": -0.65, "hydrogen_bonds_accepted": 2, "angle_from_the_leaving_atom": 86}]}, {"point": "intermediate 1", "what": "an intermediate with the bond whole, and a new group other than water on the metal", "molecules": "GaSiH₆O₇F²⁻ + 3 H₂O", "free_energy_at_25_C_kJ_per_mol": {"ωB97M-V": 32.7, "PBE0-D3(BJ)": 36.8, "r²SCAN-D4": 20.3, "LC-ωPBE-D3(BJ)": 45.1, "ωB97M-V in C-PCM": 26.3}, "energy_without_thermal_terms_by_ωB97M-V_kJ_per_mol": -53.9, "centre": "Ga6", "centre's_charge": 1.28, "centre's_neighbours": [{"atoms": "Ga6–O5", "group": "O(Si), which leaves", "length_ang": 1.912, "bond_order": 0.51, "charge": -1.02, "hydrogen_bonds_accepted": 1}, {"atoms": "Ga6–O7", "group": "OH", "length_ang": 1.881, "bond_order": 0.65, "charge": -0.96, "hydrogen_bonds_accepted": 0, "angle_from_the_leaving_atom": 116}, {"atoms": "Ga6–O8", "group": "OH", "length_ang": 1.952, "bond_order": 0.51, "charge": -0.91, "hydrogen_bonds_accepted": 1, "angle_from_the_leaving_atom": 97}, {"atoms": "Ga6–O9", "group": "OH", "length_ang": 1.898, "bond_order": 0.57, "charge": -0.92, "hydrogen_bonds_accepted": 1, "angle_from_the_leaving_atom": 113}, {"atoms": "Ga6–F10", "group": "F", "length_ang": 2.075, "bond_order": 0.34, "charge": -0.67, "hydrogen_bonds_accepted": 1, "angle_from_the_leaving_atom": 89}]}, {"point": "saddle 2", "what": "Between the two ends of its descents, Ga6–O5 breaks.", "unstable_mode_per_cm": "80i", "that_mode_mostly_changes": ["O5–Ga6"], "free_energy_at_25_C_kJ_per_mol": {"ωB97M-V": 59.3, "PBE0-D3(BJ)": 59.1, "r²SCAN-D4": 48.1, "LC-ωPBE-D3(BJ)": 67.6, "ωB97M-V in C-PCM": 49.1}, "energy_without_thermal_terms_by_ωB97M-V_kJ_per_mol": -22.8, "centre": "Ga6", "centre's_charge": 1.34, "centre's_neighbours": [{"atoms": "Ga6–O5", "group": "O(Si), which leaves", "length_ang": 2.794, "bond_order": 0.12, "charge": -1.04, "hydrogen_bonds_accepted": 2}, {"atoms": "Ga6–O7", "group": "OH", "length_ang": 1.869, "bond_order": 0.61, "charge": -0.9, "hydrogen_bonds_accepted": 1, "angle_from_the_leaving_atom": 77}, {"atoms": "Ga6–O8", "group": "OH", "length_ang": 1.871, "bond_order": 0.61, "charge": -0.9, "hydrogen_bonds_accepted": 1, "angle_from_the_leaving_atom": 81}, {"atoms": "Ga6–O9", "group": "OH", "length_ang": 1.849, "bond_order": 0.65, "charge": -0.91, "hydrogen_bonds_accepted": 1, "angle_from_the_leaving_atom": 81}, {"atoms": "Ga6–F10", "group": "F", "length_ang": 1.873, "bond_order": 0.51, "charge": -0.67, "hydrogen_bonds_accepted": 0, "angle_from_the_leaving_atom": 176}]}, {"point": "the products' complex", "molecules": "GaH₄O₄F²⁻ + SiH₄O₄ + 2 H₂O", "free_energy_at_25_C_kJ_per_mol": {"ωB97M-V": 40.0, "PBE0-D3(BJ)": 40.6, "r²SCAN-D4": 25.0, "LC-ωPBE-D3(BJ)": 49.8, "ωB97M-V in C-PCM": 29.3}, "energy_without_thermal_terms_by_ωB97M-V_kJ_per_mol": -40.3, "centre": "Ga6", "centre's_charge": 1.29, "centre's_neighbours": [{"atoms": "Ga6–O5", "group": "OH(Si), which leaves", "length_ang": 3.804, "bond_order": 0, "charge": -0.97, "hydrogen_bonds_accepted": 0}, {"atoms": "Ga6–O7", "group": "OH", "length_ang": 1.967, "bond_order": 0.48, "charge": -0.91, "hydrogen_bonds_accepted": 1}, {"atoms": "Ga6–O8", "group": "OH", "length_ang": 1.908, "bond_order": 0.57, "charge": -0.9, "hydrogen_bonds_accepted": 1}, {"atoms": "Ga6–O9", "group": "OH", "length_ang": 1.904, "bond_order": 0.58, "charge": -0.9, "hydrogen_bonds_accepted": 1}, {"atoms": "Ga6–F10", "group": "F", "length_ang": 1.968, "bond_order": 0.42, "charge": -0.71, "hydrogen_bonds_accepted": 0}, {"atoms": "Ga6–O13", "group": "OH", "length_ang": 1.924, "bond_order": 0.52, "charge": -0.86, "hydrogen_bonds_accepted": 2}]}], "barrier": {"at_25_C_kJ_per_mol": {"ωB97M-V": 59.3, "PBE0-D3(BJ)": 59.1, "r²SCAN-D4": 48.1, "LC-ωPBE-D3(BJ)": 67.6, "ωB97M-V in C-PCM": 49.1}, "range_over_the_methods_kJ_per_mol": 19.5, "that_range_as_percent_of_ωB97M-V's_barrier": 33, "by_ωB97M-V_it_runs": "from the separate reactants to saddle 2", "its_parts_by_ωB97M-V_kJ_per_mol": {"energy_in_a_vacuum": 169.5, "the_continuum": -192.4, "zero_point_energy": 16.0, "thermal_enthalpy": -7.4, "minus_T_times_entropy": 73.5}, "the_same_rise_by_the_structures'_B3LYP-D4_kJ_per_mol": 50.6}, "rates": [{"celsius": 25, "barrier_by_ωB97M-V_kJ_per_mol": 59.3, "log10_of_the_rate_per_second_with_1_mol_per_L_of_etchant": {"ωB97M-V": 2.4, "PBE0-D3(BJ)": 2.4, "r²SCAN-D4": 4.4, "LC-ωPBE-D3(BJ)": 1.0, "ωB97M-V in C-PCM": 4.2}}, {"celsius": 80, "barrier_by_ωB97M-V_kJ_per_mol": 72.3, "log10_of_the_rate_per_second_with_1_mol_per_L_of_etchant": {"ωB97M-V": 2.2, "PBE0-D3(BJ)": 2.2, "r²SCAN-D4": 3.8, "LC-ωPBE-D3(BJ)": 0.9, "ωB97M-V in C-PCM": 3.7}}], "net_reaction": {"about": "That bond's reaction with the neutral reagent, between separate molecules in the continuum with no explicit water, each at 1 mol/L but for water, which is pure. Against eight measured equilibria, ωB97M-V's net reactions are 28 kJ/mol (109%) too favourable for the four in which HF replaces a borate's OH, and 6 (47%) off on average for the rest. Against the NBS tables (Wagman et al., J. Phys. Chem. Ref. Data 11, Suppl. 2, 1982), ωB97M-V in SMD hydrates a lone HF 14 kJ/mol (43%) too weakly, and a water 4 kJ/mol (16%) too strongly, which by itself makes the side with HF too high.", "smiles": "F + O[Si](O)(O)[O][Ga-]([OH])([OH])[OH] >> O[Si](O)(O)O + [OH][Ga-]([OH])([OH])[F]", "free_energy_at_25_C_kJ_per_mol": {"ωB97M-V": -33.8, "PBE0-D3(BJ)": -31.8, "r²SCAN-D4": -33.3, "LC-ωPBE-D3(BJ)": -34.6, "CCSD(T)": -31.0, "ωB97M-V in C-PCM": -31.0}, "energy_without_thermal_terms_by_ωB97M-V_kJ_per_mol": -15.7}, "other_saddles_or_held_points": {"about": "These are the structures' own B3LYP-D4 energies, with no thermal terms, above the reactants' complex. None is on the paths above.", "list": [{"between": ["the products' complex", "an intermediate with the bond whole, and a new group other than water on the metal"], "is_a_saddle": true, "energy_kJ_per_mol": 47.7, "changing_bonds_ang": ["O–Ga 2.75"]}, {"between": ["intermediate 1", "an intermediate with the bond whole, and a new group other than water on the metal"], "is_a_saddle": true, "energy_kJ_per_mol": 75.5, "changing_bonds_ang": ["O–H 1.03", "O–H 1.11", "O–H 1.35", "O–H 1.17", "O–H 1.53", "O–H 1.26"]}]}, "starts_in_the_search": 10329, "doubts": ["With a charge of -2, the continuum's errors are likely to be much larger than usual."], "series": ["[M(OH)₃–OSi(OH)₃]⁻, in which what changes is the element M", "[Ga(OH)₃–OSi(OH)₃]⁻ with each etchant"], "structures_ang": {"the separate cluster": ["O -0.783 2.256 2.008", "Si 0.260 1.248 1.227", "O 1.456 1.156 2.360", "O 0.829 1.956 -0.146", "O -0.393 -0.178 0.868", "Ga -0.419 -1.133 -0.741", "O 0.209 0.119 -1.994", "O 0.760 -2.565 -0.740", "O -2.202 -1.585 -0.971", "H -1.606 2.482 1.551", "H 2.235 0.626 2.135", "H 0.693 1.386 -0.953", "H 0.920 -0.241 -2.544", "H 0.363 -3.350 -0.335", "H -2.322 -2.179 -1.726"], "the reactants' complex": ["O -2.389 -1.352 2.511", "Si -1.063 -0.689 1.779", "O -0.616 0.613 2.668", "O 0.031 -1.910 1.897", "O -1.375 -0.288 0.248", "Ga -0.367 0.389 -1.159", "O -0.035 -0.903 -2.464", "O -1.413 1.790 -1.813", "O 1.314 0.891 -0.547", "F 0.756 2.429 1.558", "O -1.172 3.662 0.234", "O 1.542 -2.942 -1.774", "O 2.269 -1.440 0.446", "H -3.142 -0.765 2.665", "H -0.068 1.340 2.227", "H 0.881 -1.779 1.396", "H -0.846 -1.177 -2.915", "H -1.047 2.150 -2.635", "H 1.197 1.503 0.222", "H -1.301 3.050 -0.528", "H -0.443 3.235 0.753", "H 0.941 -2.205 -2.081", "H 2.220 -3.019 -2.461", "H 2.003 -0.545 0.095", "H 2.123 -2.039 -0.323"], "saddle 1": ["O -1.389 0.861 -2.263", "Si -0.020 1.491 -1.592", "O 0.168 3.031 -2.168", "O 1.326 0.746 -2.166", "O -0.131 1.431 0.011", "Ga -0.673 0.101 1.228", "O -2.131 0.502 2.327", "O 0.706 0.357 2.554", "O -0.096 -1.632 0.787", "F -2.404 -0.325 -0.229", "O 3.127 0.417 1.518", "O -2.296 -2.813 -0.904", "O 2.214 -1.207 -0.535", "H -1.908 0.370 -1.563", "H -0.601 3.615 -2.103", "H 1.681 0.004 -1.602", "H -2.918 0.392 1.774", "H 0.544 1.163 3.063", "H -0.732 -2.099 0.219", "H 2.215 0.413 1.952", "H 3.714 -0.014 2.156", "H -2.001 -2.841 -1.826", "H -2.427 -1.844 -0.706", "H 2.675 -0.670 0.152", "H 1.358 -1.449 -0.083"], "intermediate 1": ["O -0.783 2.317 -2.508", "Si -0.698 0.798 -1.862", "O 0.688 0.137 -2.448", "O -2.035 0.034 -2.438", "O -0.715 0.797 -0.247", "Ga -1.225 -0.581 0.977", "O -2.540 -0.124 2.243", "O 0.235 -0.327 2.247", "O -0.535 -2.285 0.505", "F -2.813 -1.070 -0.267", "O 2.601 0.006 1.236", "O 1.313 2.466 0.582", "O 1.757 -1.702 -0.793", "H 0.025 2.850 -2.484", "H 1.115 -0.557 -1.872", "H -2.480 -0.460 -1.689", "H -3.401 -0.220 1.811", "H 0.051 0.430 2.820", "H -1.162 -2.687 -0.113", "H 1.699 -0.143 1.687", "H 3.271 -0.250 1.886", "H 0.536 1.909 0.331", "H 1.972 1.794 0.846", "H 2.202 -1.139 -0.119", "H 0.921 -1.992 -0.330"], "saddle 2": ["O -0.756 -0.891 2.725", "Si -0.020 -1.560 1.404", "O 0.934 -2.721 2.106", "O -1.119 -2.371 0.458", "O 0.712 -0.457 0.515", "Ga -1.326 1.236 -0.370", "O -1.687 -0.370 -1.256", "O -1.668 1.281 1.470", "O 0.134 2.238 -0.900", "F -2.734 2.278 -1.034", "O 1.736 -1.324 -1.735", "O 2.012 1.660 1.204", "O 1.338 1.105 -3.074", "H -1.177 -0.037 2.436", "H 1.388 -3.329 1.504", "H -1.441 -1.758 -0.255", "H -2.558 -0.315 -1.677", "H -2.584 1.555 1.625", "H 1.519 0.213 -2.702", "H 1.328 -1.003 -0.866", "H 1.105 -1.972 -2.079", "H 1.622 2.006 2.020", "H 1.520 0.791 1.023", "H 0.838 2.182 -0.222", "H 0.886 1.564 -2.320"], "the products' complex": ["O -0.909 1.347 2.138", "Si 0.685 1.619 2.366", "O 0.904 2.762 3.527", "O 1.432 0.290 2.961", "O 1.383 2.149 0.981", "Ga 0.413 -1.286 -0.333", "O -1.239 -0.521 0.412", "O 0.961 -1.788 1.424", "O -0.584 -2.427 -1.486", "F 2.069 -2.073 -1.047", "O -1.004 1.400 -2.555", "O -2.363 -1.045 -2.882", "O 1.005 0.428 -0.975", "H -1.102 0.617 1.440", "H 0.628 3.669 3.328", "H 1.279 -0.546 2.413", "H -1.797 -0.207 -0.314", "H 1.792 -2.277 1.337", "H 0.036 -2.919 -2.043", "H -3.188 -1.093 -2.376", "H -1.539 0.588 -2.694", "H -0.251 1.087 -1.993", "H 1.263 1.534 0.191", "H 1.834 0.293 -1.457", "H -1.707 -1.600 -2.362"]}, "run_times": ["search by a learned potential (OrbMol-v2) plus a model of solvation (25 atoms): 791 s on 32 vCPUs (AMD EPYC).", "convergence of saddles, with the descents to their ends, by B3LYP-D4 in C-PCM water, in PySCF, 4 runs (25 atoms): 747 to 872 s each on 8 vCPUs (AMD EPYC).", "relaxation of the lowest candidates by B3LYP-D4 in C-PCM water, in PySCF, 6 runs (15 to 25 atoms): 152 to 571 s each on 8 vCPUs (AMD EPYC, Intel Xeon).", "search by a learned potential (OrbMol-v2) plus a model of solvation, 5 runs (10 to 25 atoms): 97 to 1,197 s each on 16 vCPUs (AMD EPYC, Intel Xeon).", "vibrations by B3LYP-D4 in C-PCM water, in PySCF, 7 runs (15 to 25 atoms): 215 to 1,273 s each on 16 vCPUs (AMD EPYC, Intel Xeon).", "def2-TZVPD single points in PySCF, in four functionals in SMD water, and in ωB97M-V also in C-PCM and a vacuum, 9 runs (25 atoms): 549 to 814 s each on 8 vCPUs (AMD EPYC, Intel Xeon).", "relaxation of the lowest candidates by B3LYP-D4 in C-PCM water, in PySCF, 4 runs (2 to 10 atoms): 12 to 149 s each on 4 vCPUs (AMD EPYC, Intel Xeon).", "vibrations by B3LYP-D4 in C-PCM water, in PySCF, 4 runs (2 to 10 atoms): 7 to 77 s each on 4 vCPUs (AMD EPYC, Intel Xeon).", "search by a learned potential (OrbMol-v2) plus a model of solvation, 3 runs (2 to 9 atoms): 11 to 208 s each on 4 vCPUs (AMD EPYC).", "def2-TZVPD single points in PySCF, in four functionals in SMD water, and in ωB97M-V also in C-PCM and a vacuum, 5 runs (2 to 15 atoms): 11 to 310 s each on 4 vCPUs (AMD EPYC, Intel Xeon)."]}